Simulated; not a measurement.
{"formula": "C17H16BrNO", "space_group": "P2_1", "property": "electric field gradients and quadrupole couplings", "method": {"name": "r²SCAN+rVV10", "program": "dft", "known_error": "In our tests on 74 crystals, 83 quadrupole couplings of various elements lay typically 10% from the measured ones, and within 25% four times in five, though small ones can be far off."}, "notes": ["The gradients are for atoms at rest. Vzz is the tensor's principal value of largest size. A coupling is the size of eQVzz/h, for the isotope's tabulated quadrupole moment Q (Stone, IAEA, INDC(NDS)-0833, 2021). A site's number counts its element's sites in the structure's order.", "Our tests had no ²H, and no ¹⁴N in a molecule. Where water or a CH₃, NH₃ or NH₄ group turns, a measured coupling is an average, and can be far smaller.", "The remaining notes are on the crystal's structure and ground state.", "In a crystal of molecules, the gap in r²SCAN+rVV10 was typically 35 to 45% narrower than by G₀W₀ in our tests."], "caution": "Some of these results are doubtful; see the notes after them.", "values": {"sites": {"C1": {"Vzz_1e21_V_per_m2": 5.41, "asymmetry": 0.14}, "C2": {"Vzz_1e21_V_per_m2": -0.81, "asymmetry": 0.96}, "C3": {"Vzz_1e21_V_per_m2": -1.02, "asymmetry": 0.7}, "C4": {"Vzz_1e21_V_per_m2": -0.65, "asymmetry": 0.59}, "C5": {"Vzz_1e21_V_per_m2": 2.39, "asymmetry": 0.15}, "C6": {"Vzz_1e21_V_per_m2": 1.77, "asymmetry": 0.29}, "C7": {"Vzz_1e21_V_per_m2": 2.04, "asymmetry": 0.74}, "C8": {"Vzz_1e21_V_per_m2": 3.65, "asymmetry": 0.73}, "C9": {"Vzz_1e21_V_per_m2": -2.66, "asymmetry": 0.56}, "C10": {"Vzz_1e21_V_per_m2": 2.34, "asymmetry": 0.22}, "C11": {"Vzz_1e21_V_per_m2": 1.83, "asymmetry": 0.22}, "C12": {"Vzz_1e21_V_per_m2": 2.63, "asymmetry": 0.25}, "C13": {"Vzz_1e21_V_per_m2": 2.85, "asymmetry": 0.31}, "C14": {"Vzz_1e21_V_per_m2": 3.11, "asymmetry": 0.06}, "C15": {"Vzz_1e21_V_per_m2": 2.96, "asymmetry": 0.14}, "C16": {"Vzz_1e21_V_per_m2": 3.06, "asymmetry": 0.1}, "C17": {"Vzz_1e21_V_per_m2": 2.91, "asymmetry": 0.08}, "H1": {"Vzz_1e21_V_per_m2": 2.63, "asymmetry": 0.02, "isotope": "2H", "quadrupole_coupling_size_MHz": 0.182, "highest_NQR_line_MHz": 0.137}, "H2": {"Vzz_1e21_V_per_m2": 2.73, "asymmetry": 0.05, "isotope": "2H", "quadrupole_coupling_size_MHz": 0.189, "highest_NQR_line_MHz": 0.144}, "H3": {"Vzz_1e21_V_per_m2": 2.72, "asymmetry": 0.04, "isotope": "2H", "quadrupole_coupling_size_MHz": 0.188, "highest_NQR_line_MHz": 0.143}, "H4": {"Vzz_1e21_V_per_m2": 2.84, "asymmetry": 0.08, "isotope": "2H", "quadrupole_coupling_size_MHz": 0.196, "highest_NQR_line_MHz": 0.151}, "H5": {"Vzz_1e21_V_per_m2": 2.83, "asymmetry": 0.02, "isotope": "2H", "quadrupole_coupling_size_MHz": 0.196, "highest_NQR_line_MHz": 0.148}, "H6": {"Vzz_1e21_V_per_m2": 2.61, "asymmetry": 0.02, "isotope": "2H", "quadrupole_coupling_size_MHz": 0.181, "highest_NQR_line_MHz": 0.136}, "H7": {"Vzz_1e21_V_per_m2": 2.75, "asymmetry": 0.03, "isotope": "2H", "quadrupole_coupling_size_MHz": 0.19, "highest_NQR_line_MHz": 0.144}, "H8": {"Vzz_1e21_V_per_m2": 2.61, "asymmetry": 0.05, "isotope": "2H", "quadrupole_coupling_size_MHz": 0.18, "highest_NQR_line_MHz": 0.137}, "H9": {"Vzz_1e21_V_per_m2": 2.84, "asymmetry": 0.08, "isotope": "2H", "quadrupole_coupling_size_MHz": 0.196, "highest_NQR_line_MHz": 0.151}, "H10": {"Vzz_1e21_V_per_m2": 3.65, "asymmetry": 0.2, "isotope": "2H", "quadrupole_coupling_size_MHz": 0.252, "highest_NQR_line_MHz": 0.202}, "H11": {"Vzz_1e21_V_per_m2": 2.85, "asymmetry": 0.06, "isotope": "2H", "quadrupole_coupling_size_MHz": 0.197, "highest_NQR_line_MHz": 0.151}, "H12": {"Vzz_1e21_V_per_m2": 2.93, "asymmetry": 0.06, "isotope": "2H", "quadrupole_coupling_size_MHz": 0.202, "highest_NQR_line_MHz": 0.155}, "H13": {"Vzz_1e21_V_per_m2": 2.91, "asymmetry": 0.07, "isotope": "2H", "quadrupole_coupling_size_MHz": 0.201, "highest_NQR_line_MHz": 0.154}, "H14": {"Vzz_1e21_V_per_m2": 2.91, "asymmetry": 0.09, "isotope": "2H", "quadrupole_coupling_size_MHz": 0.201, "highest_NQR_line_MHz": 0.155}, "H15": {"Vzz_1e21_V_per_m2": 2.89, "asymmetry": 0.06, "isotope": "2H", "quadrupole_coupling_size_MHz": 0.2, "highest_NQR_line_MHz": 0.153}, "H16": {"Vzz_1e21_V_per_m2": 2.85, "asymmetry": 0.07, "isotope": "2H", "quadrupole_coupling_size_MHz": 0.197, "highest_NQR_line_MHz": 0.151}, "O": {"Vzz_1e21_V_per_m2": -18.1, "asymmetry": 0.32, "isotope": "17O", "quadrupole_coupling_size_MHz": 11.2, "highest_NQR_line_MHz": 3.29}, "N": {"Vzz_1e21_V_per_m2": -10.9, "asymmetry": 0.12, "isotope": "14N", "quadrupole_coupling_size_MHz": 5.37, "highest_NQR_line_MHz": 4.19}, "Br": {"Vzz_1e21_V_per_m2": 71.6, "asymmetry": 0.07, "Vzz_axis": "towards a neighbouring C", "isotope": "79Br", "quadrupole_coupling_size_MHz": 534, "highest_NQR_line_MHz": 267}}}, "structure": {"cell": {"a": 8.167, "b": 5.215, "c": 16.074, "beta": 92.5}, "sites": [["C", "2a", 0.0237, 0, 0.3552], ["C", "2a", 0.0475, 0.6372, 0.7212], ["C", "2a", 0.0612, 0.4595, 0.7962], ["C", "2a", 0.109, 0.1643, 0.4203], ["C", "2a", 0.148, 0.471, 0.948], ["C", "2a", 0.1564, 0.5763, 0.8686], ["C", "2a", 0.217, 0.7613, 0.7046], ["C", "2a", 0.2359, 0.5799, 0.0146], ["C", "2a", 0.2554, 0.7927, 0.8572], ["C", "2a", 0.3292, 0.7998, 0.005], ["C", "2a", 0.338, 0.9047, 0.9263], ["C", "2a", 0.332, 0.4786, 0.5945], ["C", "2a", 0.3427, 0.5691, 0.6763], ["C", "2a", 0.4135, 0.8105, 0.2994], ["C", "2a", 0.4272, 0.7185, 0.3806], ["C", "2a", 0.4452, 0.3034, 0.5664], ["C", "2a", 0.4719, 0.484, 0.729], ["H", "2a", 0.0319, 0.3018, 0.2669], ["H", "2a", 0.0615, 0.9085, 0.1846], ["H", "2a", 0.0588, 0.358, 0.422], ["H", "2a", 0.0729, 0.3026, 0.9569], ["H", "2a", 0.1107, 0.0731, 0.4813], ["H", "2a", 0.1175, 0.2789, 0.7778], ["H", "2a", 0.236, 0.1813, 0.4015], ["H", "2a", 0.1973, 0.9042, 0.6552], ["H", "2a", 0.2353, 0.5485, 0.5518], ["H", "2a", 0.3619, 0.024, 0.7726], ["H", "2a", 0.3129, 0.7484, 0.258], ["H", "2a", 0.3358, 0.5877, 0.4028], ["H", "2a", 0.3937, 0.8904, 0.0575], ["H", "2a", 0.41, 0.0765, 0.9179], ["H", "2a", 0.4365, 0.2362, 0.5026], ["H", "2a", 0.4849, 0.5564, 0.7922], ["O", "2a", 0.0167, 0.7679, 0.3625], ["N", "2a", 0.2682, 0.8999, 0.7791], ["Br", "2a", 0.2291, 0.4212, 0.1214]], "relaxed_in": "r²SCAN+rVV10", "starting_structure": "a measured one from the Crystallography Open Database"}, "ground_state": {"method": "r²SCAN+rVV10", "program": "dft", "energy_above_hull_meV_per_atom": 202, "magnetic_order": "none"}, "notes_on_the_results": {"notes": ["Among the atoms of Br, Vzz lies along 2 different directions.", "By Löwdin's projections, Br's p orbital along the axis of Vzz holds 1.23 electrons, and the two across it 1.95 each on average. These counts move charge from anions to cations, so they compare only between sites with like neighbours, and to about 0.03 electron. In our tests such counts followed large changes of a gradient, but not always those of about 10%.", "Where the asymmetry is near 1, Vzz's sign and axis say little.", "The remaining notes are on the crystal's structure and ground state.", "Its volume ends 7% smaller than in the measured structure from which it began. The calculation leaves out thermal and zero-point expansion."]}, "run_times": {"this_property": ["r²SCAN+rVV10 single point with electric field gradients (72 atoms, 60 k-points): 41 s on 16 vCPUs (Intel Xeon).", "r²SCAN+rVV10 single point (72 atoms, 60 k-points): 82 s on 16 vCPUs (Intel Xeon).", "Together these used 33 vCPU-minutes."]}}